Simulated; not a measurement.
{"formula": "BiInSn2Te5", "space_group": "Cmc2_1", "property": "band gap", "method": {"name": "HSE06, without phonons or spin–orbit coupling, but for the values that name the coupling", "program": "dft", "known_error": "In our tests on 56 compounds of Tl, Pb or Bi, HSE06 without spin–orbit coupling missed the measured gap by 0.5 eV on average, and was usually too wide."}, "notes": ["HSE06's band edges were sought on its k-mesh, at points where the ground state's bands lie at or near their edges, and where its own levels pointed to a narrower gap. So a place that symmetry doesn't fix is usually taken from those bands, and is only rough.", "The change that spin–orbit coupling makes to the gap is from HSE06 made self-consistent with it.", "In our tests on 16 gaps under 4 eV, HSE06 with the coupling was 0.2 eV narrower than measured on average, and it can be 1 eV narrower in an ionic crystal.", "Coordinates of k are in the reciprocal axes of the conventional cell.", "The remaining notes are on the crystal's structure and ground state.", "The ground state's band edges weren't searched for again with spin–orbit coupling, so its gap with that may be too wide. The ground state's two gaps alone don't show whether spin–orbit coupling has inverted the bands."], "structure": {"cell": {"a": 4.348, "b": 19.713, "c": 14.19}, "sites": [["Bi", "4a", 0, 0.1991, 0], ["In", "4a", 0, 0.448, 0.3998], ["Sn", "4a", 0, 0.1222, 0.2945], ["Sn", "4a", 0, 0.1415, 0.6443], ["Te", "4a", 0, 0.034, 0.0211], ["Te", "4a", 0, 0.2936, 0.6613], ["Te", "4a", 0, 0.31, 0.3441], ["Te", "4a", 0, 0.3538, 0.9977], ["Te", "4a", 0, 0.4764, 0.7372]], "relaxed_in": "r²SCAN+rVV10", "starting_structure": "a calculated one from the Alexandria database"}, "values": {"band_gap_eV": 1.22, "gap_type": "indirect", "valence_top_at": "zone-boundary point k = (0, 1, 0)", "conduction_bottom_at": "near k = (0.47, 1, 0)", "least_direct_gap_eV": 1.43, "least_direct_gap_at": "near k = (0, 0.15, 0.32)", "band_gap_with_spin_orbit_eV": 0.8, "gap_type_with_spin_orbit": "direct, or nearly so", "least_direct_gap_with_spin_orbit_eV": 0.8}, "ground_state": {"method": "r²SCAN+rVV10", "program": "dft", "energy_above_hull_meV_per_atom": 35, "band_gap_eV": 0.95, "band_gap_with_spin_orbit_eV": 0.64, "magnetic_order": "none"}, "run_times": {"this_property": ["HSE06 single point with band energies, 2 runs (18 atoms): 66 s (20 k-points, bands at 10 k-points) and 75 s (24 k-points, bands at 9 k-points) on 32 vCPUs (AMD EPYC).", "HSE06 single point with band energies (18 atoms, 10 k-points, bands at 10 k-points): 82 s on 16 vCPUs (AMD EPYC).", "HSE06+SOC single point with band energies (18 atoms, 20 k-points, bands at 2 k-points): 6.2 min on 32 vCPUs (AMD EPYC).", "Together these used 4.9 vCPU-hours."]}}